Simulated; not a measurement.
{"material": "amorphous HfAl₂O₅", "defect": "Zn in place of Al", "method": "These results are calculated by density functional theory, in the hybrid HSE06 unless a key names another functional. The film is modelled by 6 periodic cells, with no surface, which were chosen from 8 for a low energy and a wide gap. First the learned potential PET-MAD-S 1.6 quenched them from the melt at about 70 K/ps, with springs to keep hot anions from pairing. r²SCAN then aged each by keeping whichever of over 100 local disturbances lowered it, and r²SCAN+rVV10 relaxed it to zero stress. Plain r²SCAN then relaxed its atoms once more. Each site is a random Al atom of a cell. The film only relaxes about the defect, and isn't melted or annealed with it, so an impurity that was there during growth may be bonded otherwise. Our plane-wave PAW DFT code relaxed each charge at fixed volume and spin, first in r²SCAN (500 eV) from distorted starts and from the neighbouring charges' structures, and then in HSE06 (450 eV) from the best of those, at the k-point (¼, ¼, ¼), with Γ too for the band edges. Spin–orbit coupling and zero-point motion are left out. Charged cells have Kumagai and Oba's correction, and vertical levels that of Gake et al., both in our own code, with the film's dielectric constants from perturbation theory in r²SCAN, at Γ in one to three of its cells.", "known_error": "In our tests, mostly on vacancies, H and main-group guests in oxides and nitrides, a site's thermodynamic level in HSE06 moved by 0.05 eV in VASP at the same structures (root mean square), by 0.2 in a cell four times as large, and by 0.2 with 60% more starts, which moved a mean of six sites by 0.1. Most hardly moved, and a few by 1 eV or more. Those starts moved HSE06's vertical levels by 0.4 eV, and formation energies in both HSE06 and r²SCAN by 0.2, apart from two sites in Si₃N₄. Where we compared them, HSE06's gaps of such cells lay from about 1.5 eV under measured ones (SiO₂ and AlN) to about 1 over (Nb₂O₅), so whether a level near an edge is in a real film's gap isn't settled.", "check_against_measurements": "In HSE06, eleven vertical levels in amorphous oxides were 0.9 eV from measured absorption, photoemission and detrapping energies (root mean square), which misses our bar of 0.6, though an absorption also has the attraction that these leave out. The error in a change was 1.2 eV, against 2.1 for predicting none. HSE06's thermodynamic levels in two silicate glasses failed against redox potentials in melts: under 80% of pairs were in order, and changes were worse than predicting none. A melt compensates each charge and these cells don't, and the errors follow the defect's charge, by about 1 eV for each unit.", "definitions": "A level is the Fermi level at which two relaxed charges are equal in energy, whatever barrier lies between them. A vertical level keeps the atoms of its first charge, and has no attraction between electron and hole. Each method's edges are its own highest filled and lowest empty levels of the same cell with nothing added. They can be tail states, and they and the film's own traps can lie on the miscoordinated atoms that a fast quench leaves. U is the level at which a charge gains an electron less that at which it loses one. It is given only at sites where every carrier is on or beside the defect, and the spin on the Zn changes in both steps with no bond between anions made or broken, so its mean needn't be the difference of the mean levels. A carrier counts as spread if under about half of it lies in a sphere of 15 atoms' volume. So small a cell can't hold a shallow, hydrogen-like state. A state with no unpaired electron is spin-restricted. Each method has its own state of each charge, which is the lowest that it found, except that one with a spread carrier has to be 0.7 eV lower to count, and one with a carrier trapped elsewhere 0.5 eV. Charges that weren't tried can be lower, as the film itself can trap further carriers. A bond is any contact within 0.45 Å of the covalent radii's sum that no third atom bridges at over 80°. Formation energies have the Fermi level at the method's own valence edge, and exchange atoms with hcp Zn and fcc Al. They leave out what the glass itself gained, where undoing the defect shows a gain. If the Zn held all the change, its formal valence would be the charge plus 3. An atom's spin or share is that in its Voronoi cell.", "charges_tried": ["0", "−1"], "site": "6 of 6", "place_angstrom": [5.47, 5.59, 3.84], "bonds_of_the_Al_that_was_there_in_r2scan": "O at 1.82, O at 1.83, O at 1.83, O at 1.85, O at 1.87 Å", "the_host_cells_atoms_by_number_of_bonds_in_r2scan": {"Al": {"4": 12, "5": 16}, "Hf": {"5": 1, "6": 6, "7": 6, "8": 1}, "O": {"2": 1, "3": 59, "4": 10}}, "structure_before_relaxing_made_from_the_r2scan_host": {"lattice_angstrom": [[10.791, 0.1, -0.042], [0.098, 10.955, 0.252], [-0.041, 0.252, 10.757]], "positions_angstrom": {"Al1": [6.26, 1.24, 0.0], "Al2": [2.2, 8.17, 2.0], "Al3": [8.25, 2.68, 8.55], "Al4": [1.73, 4.39, 8.65], "Al5": [5.03, 7.85, 1.93], "Al6": [6.22, 3.87, 6.17], "Al7": [8.32, 8.06, 10.44], "Al8": [5.21, 2.36, 2.54], "Al9": [2.79, 6.66, 9.93], "Al10": [5.79, 10.55, 2.61], "Al11": [7.37, 8.32, 4.0], "Al12": [9.44, 3.88, 0.47], "Al13": [7.8, 1.38, 5.52], "Al14": [8.97, 5.98, 2.09], "Al15": [10.79, 7.15, 8.44], "Al16": [3.87, 10.4, 11.01], "Al17": [1.21, 5.73, 1.28], "Al18": [8.58, 11.52, 2.58], "Al19": [5.78, 8.23, 9.68], "Al20": [8.44, 5.61, 4.8], "Al21": [10.71, 4.69, 6.47], "Al22": [3.26, 4.06, 3.18], "Al23": [4.01, 8.1, 4.74], "Al24": [6.09, 8.08, 6.47], "Al25": [4.8, 5.66, 8.22], "Al26": [1.66, 9.48, 9.8], "Al27": [0.92, 7.46, 5.62], "Hf28": [10.23, 8.89, 2.64], "Hf29": [9.37, 9.44, 5.95], "Hf30": [7.17, 10.64, 8.34], "Hf31": [10.33, 0.57, 7.71], "Hf32": [10.05, 2.88, 3.55], "Hf33": [2.32, 0.38, 2.7], "Hf34": [3.43, 1.25, 8.37], "Hf35": [2.83, 5.14, 5.9], "Hf36": [5.97, 4.76, 0.58], "Hf37": [10.67, 1.09, 0.13], "Hf38": [4.91, 0.54, 5.57], "Hf39": [1.71, 1.91, 5.59], "Hf40": [2.41, 3.09, 0.57], "Hf41": [7.77, 5.65, 8.47], "O42": [0.86, 5.72, 5.5], "O43": [2.72, 6.77, 0.94], "O44": [7.21, 1.45, 9.35], "O45": [5.57, 7.2, 4.8], "O46": [9.09, 5.53, 6.43], "O47": [10.81, 8.14, 6.98], "O48": [5.6, 0.9, 3.52], "O49": [2.68, 7.49, 5.71], "O50": [5.9, 4.79, 9.34], "O51": [7.29, 10.73, 6.12], "O52": [8.58, 4.13, 9.64], "O53": [1.34, 9.62, 2.91], "O54": [8.56, 1.6, 7.09], "O55": [5.67, 6.25, 2.12], "O56": [6.11, 2.66, 1.03], "O57": [10.48, 11.08, 5.95], "O58": [9.45, 4.78, 3.56], "O59": [13.15, 9.38, 0.61], "O60": [-0.23, 8.3, 4.61], "O61": [5.24, 0.49, 7.6], "O62": [3.12, 10.33, 9.27], "O63": [6.23, 6.52, 7.42], "O64": [3.43, 2.3, 2.33], "O65": [1.74, 5.21, 10.32], "O66": [4.63, 0.95, 10.21], "O67": [6.18, 8.89, 2.85], "O68": [10.48, 3.11, 5.49], "O69": [4.88, 9.38, 5.66], "O70": [2.99, 0.43, 4.6], "O71": [7.94, 4.74, 1.31], "O72": [0.72, 7.22, 2.28], "O73": [6.04, 8.93, 8.05], "O74": [3.65, 8.19, 3.02], "O75": [0.9, 1.64, 3.52], "O76": [6.84, 4.92, 4.86], "O77": [8.54, 1.55, 3.9], "O78": [2.66, 2.94, 9.29], "O79": [6.27, 2.23, 5.59], "O80": [9.27, 2.2, 1.54], "O81": [0.21, 5.32, 8.19], "O82": [8.55, 9.76, 3.69], "O83": [9.18, 7.19, 9.13], "O84": [7.08, 11.22, 1.61], "O85": [5.12, 3.91, 3.25], "O86": [10.29, 5.37, 1.04], "O87": [3.62, 1.88, 6.47], "O88": [7.38, 3.86, 7.48], "O89": [9.89, 10.69, 1.68], "O90": [5.02, 8.71, 0.38], "O91": [1.57, 3.71, 6.96], "O92": [3.66, 5.63, 4.08], "O93": [1.4, 7.78, 9.37], "O94": [8.26, 6.88, 3.54], "O95": [2.59, 3.49, 4.71], "O96": [9.1, 9.95, 7.92], "O97": [0.3, 10.55, 9.79], "O98": [7.71, 8.2, 5.74], "O99": [4.42, 7.06, 9.39], "O100": [9.05, 7.74, 1.29], "O101": [0.27, 3.23, 10.95], "O102": [1.8, 1.01, 0.75], "O103": [1.81, 4.34, 2.19], "O104": [6.94, 6.92, 10.24], "O105": [2.96, 5.63, 8.12], "O106": [7.37, 9.47, 10.03], "O107": [9.83, 1.94, 9.12], "O108": [1.49, 0.99, 7.46], "O109": [4.17, 10.64, 2.01], "O110": [4.07, 4.28, 0.65], "O111": [4.7, 4.6, 6.67], "Zn112": [5.47, 5.59, 3.84]}}, "gap_in_hse06_ev": 5.51, "gap_in_r2scan_ev": 4.44, "levels": [{"charges": "0/−1", "above_valence_edge_in_hse06_ev": 1.27, "below_conduction_edge_in_hse06_ev": 4.24, "above_valence_edge_in_r2scan_ev": 0.51, "notes_on_hse06": ["Here a carrier lies mainly on the film's atoms beyond the defect's first neighbours at charge 0, in a trap that the film has anyway or that the defect made."]}], "states_in_hse06": [{"charge": "0", "unpaired_electrons": 1, "carriers": "some trapped elsewhere in the film", "lowest_of_the_charges_tried_at_fermi_levels": "below 1.27 eV", "formation_energy_in_r2scan_ev": 5.96, "bonds_of_the_added_Zn": "O at 1.94, O at 1.97, O at 2.01, O at 2.05, O at 2.08 Å", "atoms_with_most_spin": [{"atom": "O110", "spin": 0.82, "from_the_added_atom_angstrom": 3.8, "bonds": "Hf at 2.14, Hf at 2.17 Å"}, {"atom": "O56", "spin": 0.12, "from_the_added_atom_angstrom": 4.0, "bonds": "Al at 1.77, Al at 1.80, Hf at 2.21 Å"}], "other_minima": [{"uncorrected_energy_over_this_in_hse06_ev": 0.51, "unpaired_electrons": 1, "carriers": "on or beside the defect"}], "unpaired_electrons_tried_in_either_method": [1], "starts": {"HSE06": 3, "r²SCAN": 9}, "largest_force_ev_per_angstrom": 0.025, "relaxed_positions_of_atoms_that_moved_over_0.15_angstrom": {"Hf36": [6.17, 4.87, 0.5], "O45": [5.68, 7.32, 4.78], "O55": [5.66, 6.27, 1.85], "O56": [5.97, 2.73, 0.99], "O76": [7.03, 4.79, 4.88], "O85": [5.02, 3.79, 3.34], "Zn112": [5.61, 5.58, 3.78]}}, {"charge": "−1", "unpaired_electrons": 0, "lowest_of_the_charges_tried_at_fermi_levels": "above 1.27 eV", "formation_energy_in_r2scan_ev": 6.47, "correction_included_in_hse06_ev": 0.11, "bonds_of_the_added_Zn": "O at 1.94, O at 1.96, O at 2.01, O at 2.02, O at 2.07 Å", "unpaired_electrons_tried_in_either_method": [0], "starts": {"HSE06": 1, "r²SCAN": 7}, "largest_force_ev_per_angstrom": 0.029, "relaxed_positions_of_atoms_that_moved_over_0.15_angstrom": {"O45": [5.67, 7.33, 4.82], "O55": [5.68, 6.29, 1.88], "O76": [7.0, 4.79, 4.91], "Zn112": [5.62, 5.61, 3.79]}}]}